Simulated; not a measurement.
{"formula": "Sb2S3", "space_group": "Pnma", "property": "Seebeck coefficient against doping and temperature", "of": {"carriers": "electrons"}, "method": {"name": "Boltzmann equation at a constant relaxation time, on HSE06's bands with spin–orbit coupling, as our own script fitted them to its levels and r²SCAN's", "program": "Our DFT code and BoltzTraP2 26.3.1", "known_error": "In our only tests with gaps over 1 eV in r²SCAN, on three oxides and TiCoSb, whose gaps reach 2.2 eV, it fell short of all 14 measured coefficients, typically by a third. Our checks add no k-points between the lines that a note describes, so a value can occasionally be off by several times what they show, above all where many bands cross near an edge, as in a supercell."}, "notes": ["Each mass is that of one parabolic band with as many electrons and the same conductivity or Seebeck coefficient.", "While one sign of carrier conducts, the coefficient depends on how the relaxation time changes with energy, and not on its length. The second set of values has scattering in proportion to the density of states, which in doped crystals missed measurements by more, nearly always falling short, and sometimes had the wrong sign.", "The highest power factor is sought among the dopings of 10¹⁷ to 10²¹ per cm³ that give the coefficient the carriers' own sign, and leave the Fermi level within 0.5 eV of the gap.", "Doping only moves the Fermi level in the static crystal's bands, which is crude at 10²¹ per cm³. Phonon drag and polarons are left out, and whether the crystal can be so doped or so heated isn't calculated.", "The remaining notes are on the crystal's structure and ground state.", "The gap in r²SCAN+rVV10 is typically 20 to 30% too narrow, by our tests."], "caution": "Some of these results are doubtful; see the notes after them.", "values": {"net_doping_per_cm3": [1e+18, 1e+19, 1e+20, 1e+21], "seebeck_coefficient_microvolt_per_K": {"300 K": [-526, -330, -146, -18], "600 K": [-602, -404, -209, -44], "900 K": [-641, -443, -246, -70]}, "seebeck_coefficient_with_scattering_by_density_of_states_microvolt_per_K": {"300 K": [-476, -282, -117, 11], "600 K": [-572, -374, -186, -5], "900 K": [-614, -415, -220, -23]}, "seebeck_coefficient_by_axis_microvolt_per_K": {"a": {"300 K": [-508, -312, -130, null], "600 K": [-578, -380, -185, null], "900 K": [-627, -429, -235, null]}, "b": {"300 K": [-530, -333, -149, -18], "600 K": [-605, -407, -212, -40], "900 K": [-642, -444, -246, -61]}, "c": {"300 K": [-514, -318, -134, -22], "600 K": [-585, -387, -192, -79], "900 K": [-636, -438, -243, -120]}}, "conductivity_over_relaxation_time_1e18_per_ohm_m_s": {"300 K": [0.059, 0.59, 5.6, 39], "600 K": [0.053, 0.53, 5.1, 37], "900 K": [0.048, 0.47, 4.6, 34]}, "conductivity_over_relaxation_time_by_axis_1e18_per_ohm_m_s": {"a": {"300 K": [0.0087, 0.086, 0.75, 2.5], "600 K": [0.0066, 0.066, 0.6, 2.9], "900 K": [0.0054, 0.054, 0.5, null]}, "b": {"300 K": [0.14, 1.4, 14, 100], "600 K": [0.13, 1.3, 13, 97], "900 K": [0.12, 1.2, 12, 86]}, "c": {"300 K": [0.025, 0.25, 2.2, 9.6], "600 K": [0.02, 0.2, 1.8, 11], "900 K": [0.017, 0.17, 1.6, 12]}}, "undoped_seebeck_coefficient_microvolt_per_K": {"900 K": -511}, "undoped_seebeck_coefficient_with_scattering_by_density_of_states_microvolt_per_K": {"900 K": -593}, "undoped_seebeck_coefficient_by_axis_microvolt_per_K": {"a": {"900 K": 290}, "b": {"900 K": -704}, "c": {"900 K": 22}}, "undoped_conductivity_over_relaxation_time_1e18_per_ohm_m_s": {"900 K": 0.00017}, "undoped_conductivity_over_relaxation_time_by_axis_1e18_per_ohm_m_s": {"a": {"900 K": 3.6e-05}, "b": {"900 K": 0.00039}, "c": {"900 K": 8.7e-05}}, "undoped_carriers_of_each_sign_per_cm3": {"900 K": 2600000000000000.0}, "fermi_level_above_the_conduction_band_bottom_eV": {"300 K": [-0.09, -0.03, 0.05, 0.29], "600 K": [-0.24, -0.12, 0.01, 0.28], "900 K": [-0.41, -0.23, -0.04, 0.26]}, "conductivity_mass_in_electron_masses": {"300 K": [0.47, 0.48, 0.5, 0.73], "600 K": [0.53, 0.53, 0.55, 0.76], "900 K": [0.59, 0.59, 0.61, 0.83]}, "seebeck_mass_in_electron_masses": {"300 K": [1.3, 1.3, 1.3, 0.6], "600 K": [1.2, 1.2, 1.1, 0.74], "900 K": [1.0, 1.0, 1.0, 0.81]}, "highest_power_factor_over_relaxation_time_1e10_W_per_m_K2_s": {"300 K": 12, "600 K": 23, "900 K": 32}, "doping_at_that_power_factor_per_cm3": {"300 K": 9e+19, "600 K": 2e+20, "900 K": 2e+20}, "seebeck_coefficient_at_that_power_factor_microvolt_per_K": {"300 K": -155, "600 K": -171, "900 K": -175}, "gap_of_these_bands_eV": 1.76}, "structure": {"cell": {"a": 11.479, "b": 3.842, "c": 11.215}, "sites": [["Sb", "4c", 0.0289, 0.25, 0.1732], ["Sb", "4c", 0.3526, 0.25, 0.965], ["S", "4c", 0.0496, 0.25, 0.6223], ["S", "4c", 0.2045, 0.25, 0.3091], ["S", "4c", 0.376, 0.25, 0.5608]], "relaxed_in": "r²SCAN+rVV10", "starting_structure": "a calculated one from the Materials Project"}, "ground_state": {"method": "r²SCAN+rVV10", "program": "our DFT code", "energy_above_hull_meV_per_atom": 0, "magnetic_order": "none"}, "notes_on_the_results": {"notes": ["The bands are r²SCAN's, corrected by a fit to HSE06's own levels at 34 k-points. Near the edges the fit misses a point that is left out of it by about 5 meV, on average.", "The bands have a gap of 1.76 eV, against a gap of 1.43 eV in r²SCAN with spin–orbit coupling.", "Within 0.3 eV of their bottom, the conduction bands have minima at a point near k = (0, 0, 0.36) (2 valleys). Here k is in the reciprocal axes of the conventional cell. Valleys with a barrier of under 15 meV between them count as one. Where two bands cross, the interpolation can make the crossing look like a valley.", "The sums count the calculated bands' states within 1.2 eV of the band edges, with BoltzTraP2's limit on the Fermi function's argument (fd._FD_XMAX) set to 60. For the second set, our script finds the mean squared velocity at each energy in bins of 0.005 meV, on up to eight randomly shifted k-meshes.", "BoltzTraP2 interpolated the bands from 251 k-points that symmetry leaves distinct, and misses further points near the edges by about 2 meV. The crystal's lattice planes lie up to 11.5 Å apart, so each k-point near a band edge was put on a line of 12 across the zone, at right angles to those planes. As a check, the sums were repeated with lines of half as many, and with a Fourier series that is smoother from one line to the next, each time with other random shifts. That changes the given tables of Seebeck coefficients and conductivities by 5% or less, with a coefficient's size taken as at least 86 μV/K and at most 500. Any that it changes by over 5%, or doesn't give, is null, as is an axis's coefficient wherever its conductivity is. So is any mass or power factor that rests on one, or itself changes by over 10%, or whose best doping isn't settled.", "The undoped values hang on the gap, and the coefficient above all on the assumption that electrons and holes have the same relaxation time. At 900 K they hold only for a perfect crystal, since a real one's defects can outnumber so few carriers. At 300 and 600 K so few carriers cross the gap that they aren't given.", "The values without an axis are for grains of all orientations side by side. It can conduct under 5% as well along a as it does at best, so the coefficient there is of little use.", "The remaining notes are on the crystal's structure and ground state.", "The crystal's relaxation began in space group Pmn2_1 with 20 atoms in the primitive cell, and ended within 0.03 Å of the higher symmetry of space group Pnma.", "Only estimates put some other structures of this formula higher, so one may still be lower. They rest partly on a stored DFT result in ABINIT's r²SCAN, shifted by a fit to the scale of our DFT code's r²SCAN+rVV10, and partly on a structure that a learned potential relaxed, and DFT didn't."]}, "run_times": {"this_property": ["Our DFT code, r²SCAN single point, 2 runs (20 atoms): 13 s (20 k-points) and 20 s (90 k-points) on 4 vCPUs (AMD EPYC).", "Our DFT code, r²SCAN single point with band energies (20 atoms, 20 k-points, bands at 59 k-points): 11 s on 16 vCPUs (AMD EPYC).", "Our DFT code, r²SCAN single point with band energies, 4 runs (20 atoms, 20 k-points): from 13 s (bands at 4 k-points) to 18 s (bands at 16 k-points) on 4 vCPUs (AMD EPYC), summing to 62 s.", "Our DFT code, r²SCAN+SOC single point with band energies, 7 runs (20 atoms, 20 k-points): from 36 s (bands at 24 k-points) to 3.1 min (bands at 58 k-points) on 16 vCPUs, summing to 11 min.", "Gaussian-process model of a hybrid's correction to the bands, 3 runs: 1 to 2 s each on 4 vCPUs (AMD EPYC), summing to 5 s.", "Our DFT code, HSE06+SOC single point with band energies, 3 runs (20 atoms, 6 k-points, light settings): from 4.1 min to 4.8 min (both of those: bands at 9 k-points) on 32 vCPUs (AMD EPYC), summing to 13 min.", "BoltzTraP2, band interpolation and Boltzmann transport, 3 runs (20 atoms, 16 bands): from 8 s (188 irreducible k-points) to 11 s (251 irreducible k-points) on 4 vCPUs (AMD EPYC), summing to 30 s.", "BoltzTraP2, band interpolation and search for valleys (20 atoms, 16 bands, 142 irreducible k-points): 3 s on 4 vCPUs (AMD EPYC).", "Together these used 10 vCPU-hours."]}}